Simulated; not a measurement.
{"formula": "AuZrF6", "space_group": "P-1", "property": "phonon spectrum", "method": {"name": "harmonic phonons by finite displacements in r²SCAN+rVV10", "program": "Our DFT code for the forces and phonopy 4.13 for the interpolation, with our own scripts for the force constants and sums", "known_error": "In our tests of r²SCAN, 11 of 136 crystals with a measured structure had an imaginary mode, and in 7 crystals whose lowest mode was at 20i to 73i cm⁻¹, VASP's lay within 9 cm⁻¹ of it."}, "notes": ["The force constants are from frozen waves at 8 distinct wavevectors, on a superlattice that is at least 9 Å across.", "The LO–TO splitting is from Born charges and ε∞ found by perturbation theory in our DFT code with PBEsol+U, on the crystal as relaxed in PBEsol+U, with a U of 2.5 eV on Au, so the longitudinal modes and the highest frequency are less sure than the rest.", "The optical frequencies at Γ are without the shift of the longitudinal modes.", "The zone's boundary is listed only where a wave doubles the cell.", "The dispersion's lines are in the reciprocal axes of the conventional cell, and run from Γ up to the wave that doubles the primitive cell. A point with * is interpolated, which is least sure for the lowest branches, and can make a real mode imaginary. At ζ = 0 the longitudinal modes have their shift for that direction. On a superlattice under 10 Å across, a low mode with * can be off by half or more, as one was in our test of HfVGe.", "A negative frequency is an imaginary one.", "Wavevectors q are in the reciprocal axes of the conventional cell.", "The values leave out spin–orbit coupling.", "The remaining notes are on the crystal's structure and ground state.", "Without a U, the gap in r²SCAN+rVV10 of a compound with moments on an open d shell can be several times too narrow.", "With spin–orbit coupling a gap in r²SCAN+rVV10 is usually too narrow, so it needn't be nearer the real one than the gap without.", "r²SCAN+rVV10 can choose the wrong magnetic order, or give one to a crystal that really has none."], "caution": "Some of these results are doubtful; see the notes after them.", "values": {"has_imaginary_modes": true, "most_imaginary_frequency_cm-1": -26, "most_imaginary_at": "Γ", "highest_frequency_cm-1": 653, "optical_frequencies_at_gamma_cm-1": [-26, 68, 94, 119, 132, 149, 155, 164, 172, 187, 221, 234, 284, 293, 340, 404, 439, 465, 503, 529, 612], "highest_longitudinal_frequency_at_gamma_cm-1": 653, "frequencies_at_zone_boundary_cm-1": {"q = (0, 1/2, 0)": [18, 65, 69, 71, 77, 93, 105, 121, 143, 154, 172, 174, 201, 222, 235, 257, 320, 325, 400, 466, 510, 516, 573, 605], "q = (1/2, 0, 0)": [20, 29, 55, 63, 80, 92, 108, 131, 134, 149, 175, 180, 200, 214, 221, 287, 288, 365, 404, 439, 468, 550, 563, 604], "q = (0, 0, 1/2)": [39, 45, 57, 68, 84, 105, 115, 116, 123, 155, 164, 183, 190, 234, 235, 257, 293, 335, 400, 468, 498, 501, 612, 630], "q = (1/2, 1/2, 1/2)": [42, 44, 51, 82, 86, 98, 113, 125, 136, 137, 151, 191, 197, 212, 231, 293, 301, 350, 441, 456, 467, 547, 557, 595], "q = (0, 1/2, 1/2)": [42, 48, 50, 75, 86, 95, 115, 125, 129, 143, 149, 190, 195, 220, 230, 290, 298, 365, 440, 465, 472, 536, 543, 594], "q = (1/2, 1/2, 0)": [43, 59, 68, 79, 83, 94, 96, 106, 131, 148, 178, 178, 195, 213, 246, 256, 287, 340, 402, 461, 502, 507, 607, 612], "q = (1/2, 0, 1/2)": [54, 62, 67, 82, 84, 109, 113, 117, 134, 145, 160, 166, 199, 228, 245, 254, 298, 331, 406, 466, 504, 517, 577, 607]}, "dispersion_cm-1": {"(ζ, 0, 0)": {"ζ = 0": [0, 0, 0, 36, 68, 96, 127, 132, 149, 162, 172, 172, 195, 221, 234, 289, 293, 352, 404, 443, 467, 503, 612, 638], "ζ = 1/8*": [-20, 5, 20, 45, 72, 92, 124, 132, 147, 163, 170, 174, 190, 222, 234, 284, 296, 354, 404, 442, 466, 508, 611, 632], "ζ = 5/24*": [-25, 7, 29, 57, 77, 86, 120, 130, 144, 163, 168, 177, 184, 222, 232, 281, 297, 357, 404, 441, 466, 515, 609, 621], "ζ = 1/4*": [-24, 9, 34, 62, 79, 84, 117, 129, 144, 161, 168, 179, 183, 222, 230, 281, 297, 359, 404, 440, 466, 519, 607, 615], "ζ = 3/8*": [11, 23, 49, 63, 81, 88, 107, 130, 141, 150, 172, 179, 193, 219, 224, 283, 293, 363, 404, 439, 467, 534, 585, 607], "ζ = 1/2": [20, 29, 55, 63, 80, 92, 108, 131, 134, 149, 175, 180, 200, 214, 221, 287, 288, 365, 404, 439, 468, 550, 563, 604]}, "(0, ζ, 0)": {"ζ = 0": [-6, 0, 0, 0, 68, 94, 132, 134, 149, 157, 171, 172, 216, 221, 234, 292, 293, 340, 404, 450, 503, 521, 598, 612], "ζ = 1/8*": [4, 16, 22, 25, 73, 92, 131, 134, 148, 153, 169, 173, 211, 224, 236, 281, 303, 337, 403, 453, 504, 520, 594, 612], "ζ = 1/4*": [11, 35, 43, 48, 82, 89, 123, 133, 148, 149, 167, 174, 205, 224, 240, 268, 311, 332, 401, 459, 506, 518, 585, 609], "ζ = 3/8*": [16, 53, 62, 68, 78, 93, 112, 125, 145, 153, 169, 174, 202, 223, 239, 259, 318, 327, 400, 464, 509, 517, 576, 606], "ζ = 1/2": [18, 65, 69, 71, 77, 93, 105, 121, 143, 154, 172, 174, 201, 222, 235, 257, 320, 325, 400, 466, 510, 516, 573, 605]}, "(0, 0, ζ)": {"ζ = 0": [0, 0, 0, 24, 68, 94, 121, 132, 149, 156, 172, 178, 193, 221, 234, 284, 293, 341, 404, 455, 494, 503, 612, 641], "ζ = 1/8*": [11, 18, 26, 32, 71, 90, 120, 134, 148, 153, 172, 177, 194, 223, 235, 279, 294, 340, 403, 457, 495, 503, 612, 639], "ζ = 1/4*": [23, 31, 46, 54, 75, 84, 116, 132, 145, 149, 170, 178, 193, 227, 237, 270, 294, 338, 402, 462, 497, 502, 612, 636], "ζ = 3/8*": [34, 39, 61, 65, 77, 94, 114, 124, 132, 153, 166, 181, 191, 231, 237, 261, 294, 336, 401, 466, 498, 501, 612, 632], "ζ = 1/2": [39, 45, 57, 68, 84, 105, 115, 116, 123, 155, 164, 183, 190, 234, 235, 257, 293, 335, 400, 468, 498, 501, 612, 630]}}, "density_of_states": {"bin_width_cm-1": 40, "percent_of_modes": [3, 14, 13, 12, 10, 9, 4, 6, 4, 0, 4, 5, 4, 3, 4, 4, 0], "percent_imaginary": 0.3}, "mean_frequency_cm-1": null, "zero_point_energy_meV_per_atom": null, "vibrational_entropy_J_per_K_mol_atoms": null, "isochoric_heat_capacity_J_per_K_mol_atoms": null}, "structure": {"cell": {"a": 4.904, "b": 5.193, "c": 5.762, "alpha": 86.44, "beta": 69.09, "gamma": 60.68}, "sites": [["Au", "1a", 0, 0, 0], ["Zr", "1g", 0, 0.5, 0.5], ["F", "2i", 0.1185, 0.1524, 0.2634], ["F", "2i", 0.2139, 0.2046, 0.7209], ["F", "2i", 0.4286, 0.4757, 0.2849]], "relaxed_in": "r²SCAN+rVV10", "starting_structure": "a calculated one from the Alexandria database"}, "ground_state": {"method": "r²SCAN+rVV10", "program": "our DFT code", "energy_above_hull_meV_per_atom": 143, "magnetic_order": "antiferromagnetic"}, "notes_on_the_results": {"notes": ["There are imaginary modes at 1 of the 8 wavevectors that were calculated. The lowest calculated mode is 26i cm⁻¹ at Γ. It has 85% of its kinetic energy on F, and moves the atoms mostly along c. F moves furthest. So the crystal would distort at 0 K, unless zero-point motion prevents it. Heat can make such a structure stable, which harmonic phonons can't show.", "The sums over the modes don't count as values, since they need every mode to be real. With every imaginary mode, which is 0.3% of all, taken as a real one of the same size, the sums over the zone give a mean frequency of 245 cm⁻¹, a zero-point energy of 45.6 meV per atom, and at 298 K an entropy of 30.2 and a heat capacity of 21.5 J/(K·mol of atoms). The lowest gap in the spectrum runs from 365 to 400 cm⁻¹.", "The forces are those of its calculated antiferromagnetic order at 0 K.", "The remaining notes are on the crystal's structure and ground state.", "Learned potentials relaxed some other structures of this formula and put them higher, and DFT didn't calculate them, so one may still be lower."]}, "run_times": {"this_property": ["Our DFT code, r²SCAN+rVV10 single point, 124 runs (spin-polarised): from 10 s (16 atoms, 128 k-points) to 2.7 min (32 atoms, 64 k-points) on 16 vCPUs, summing to 98 min.", "Our DFT code, PBEsol+U single point, 4 runs (16 atoms, spin-polarised): from 8 s (24 k-points, light settings) to 15 s (48 k-points) on 4 vCPUs (Intel Xeon), summing to 48 s.", "Our DFT code, PBEsol+U search for the lowest filling of the orbitals, 2 runs (16 atoms, spin-polarised, light settings): 5 s (12 k-points) and 7 s (18 k-points) on 4 vCPUs (Intel Xeon).", "Our DFT code, PBEsol+U relaxation, 3 runs (16 atoms, spin-polarised): from 7 s (40 k-points, 2 steps) to 29 s (48 k-points, 13 steps) on 16 vCPUs, summing to 64 s.", "Our DFT code, PBEsol+U single point with band energies, 2 runs (16 atoms, 144 k-points, spin-polarised): 16 s (bands at 67 k-points) and 49 s (bands at 145 k-points) on 16 vCPUs (Intel Xeon).", "Our DFT code, PBEsol+U DFPT permittivity and Born charges with their ground state (16 atoms, 60 k-points, further k-points of its own for the field's response, spin-polarised): 57 s on 16 vCPUs (AMD EPYC).", "phonopy, phonon spectrum and thermal properties from given force constants (8 atoms): 4 s on 4 vCPUs (Intel Xeon).", "phonopy, phonon density of states from given force constants (8 atoms): 4 s on 4 vCPUs (Intel Xeon).", "phonopy, phonon dispersion from given force constants (8 atoms): 1 s on 4 vCPUs (Intel Xeon).", "Together these used 27 vCPU-hours."]}}